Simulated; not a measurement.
{"series": "Responses to fields and strains: AlN with n B on cation sites, in a cell of 48 formula units, as a film at 0% strain", "what_changes": "the number n", "about": "These values are gathered from the members' own records, and the series may have further members that aren't given here. A pair of members is compared in the methods that have both. The methods disagree on it if two put it in opposite orders, each by more than any stated margin, and it's otherwise too close to tell if one is within that margin. Signs are counted likewise. A percentage is null where the mean size is within the margin. Agreement between methods doesn't show that they're right.", "quantities": [{"quantity": "the wurtzite phase's static permittivity along c", "methods_and_checks": ["DFT, for one domain at 0 K, from structures that the learned potential PET-MAD proposed. Each functional has its own relaxations. Against measurements, the static permittivity of stress-free cells in r²SCAN+rVV10 had errors of −35 to +15% (9 values) in AlN and its alloys."], "members": [{"member": "n = 0 (Al48N48)", "r²SCAN+rVV10": 9.15, "r²SCAN": 9.17, "PBEsol": 9.8, "LDA": 9.53}, {"member": "n = 2 (Al46B2N48)", "r²SCAN+rVV10": 9.32, "r²SCAN": 9.35, "PBEsol": 9.94, "LDA": 9.67}, {"member": "n = 4 (Al44B4N48)", "r²SCAN+rVV10": 9.61, "r²SCAN": 9.65, "PBEsol": 10.18, "LDA": 9.89}, {"member": "n = 8 (Al40B8N48)", "r²SCAN+rVV10": 10.05, "r²SCAN": 10.12, "PBEsol": 10.5, "LDA": 10.17}], "agreement": {"margin": 0.05, "all methods": {"on_each_member's_sign": {"agree": 4, "disagree": 0}, "on_each_pair's_order": {"agree": 6, "disagree": 0}}, "r²SCAN against r²SCAN+rVV10": {"on_each_member's_sign": {"agree": 4, "disagree": 0}, "on_each_pair's_order": {"agree": 6, "disagree": 0}, "mean_difference": 0.04, "mean_absolute_difference_as_percent_of_the_mean_size": 0.4, "mean_absolute_difference_in_changes_between_members_as_percent_of_their_mean_size": 5.4}, "PBEsol against r²SCAN+rVV10": {"on_each_member's_sign": {"agree": 4, "disagree": 0}, "on_each_pair's_order": {"agree": 6, "disagree": 0}, "mean_difference": 0.572, "mean_absolute_difference_as_percent_of_the_mean_size": 6.0, "mean_absolute_difference_in_changes_between_members_as_percent_of_their_mean_size": 21.7}, "LDA against r²SCAN+rVV10": {"on_each_member's_sign": {"agree": 4, "disagree": 0}, "on_each_pair's_order": {"agree": 6, "disagree": 0}, "mean_difference": 0.282, "mean_absolute_difference_as_percent_of_the_mean_size": 3.0, "mean_absolute_difference_in_changes_between_members_as_percent_of_their_mean_size": 28.4}}}, {"quantity": "the wurtzite phase's e33, in C/m²", "methods_and_checks": ["DFT, for one domain at 0 K, from structures that the learned potential PET-MAD proposed. Each functional has its own relaxations. Against measurements, the constants e of stress-free cells in r²SCAN+rVV10 had errors of −13 to +24% (14 values) in AlN and its alloys."], "members": [{"member": "n = 0 (Al48N48)", "r²SCAN+rVV10": 1.51, "r²SCAN": 1.47, "PBEsol": 1.59, "LDA": 1.65}, {"member": "n = 2 (Al46B2N48)", "r²SCAN+rVV10": 1.47, "r²SCAN": 1.42, "PBEsol": 1.56, "LDA": 1.62}, {"member": "n = 4 (Al44B4N48)", "r²SCAN+rVV10": 1.39, "r²SCAN": 1.34, "PBEsol": 1.51, "LDA": 1.58}, {"member": "n = 8 (Al40B8N48)", "r²SCAN+rVV10": 1.18, "r²SCAN": 1.11, "PBEsol": 1.37, "LDA": 1.45}], "agreement": {"margin": 0.015, "all methods": {"on_each_member's_sign": {"agree": 4, "disagree": 0}, "on_each_pair's_order": {"agree": 6, "disagree": 0}}, "r²SCAN against r²SCAN+rVV10": {"on_each_member's_sign": {"agree": 4, "disagree": 0}, "on_each_pair's_order": {"agree": 6, "disagree": 0}, "mean_difference": -0.0525, "mean_absolute_difference_as_percent_of_the_mean_size": 3.8, "mean_absolute_difference_in_changes_between_members_as_percent_of_their_mean_size": 8.4}, "PBEsol against r²SCAN+rVV10": {"on_each_member's_sign": {"agree": 4, "disagree": 0}, "on_each_pair's_order": {"agree": 6, "disagree": 0}, "mean_difference": 0.12, "mean_absolute_difference_as_percent_of_the_mean_size": 8.6, "mean_absolute_difference_in_changes_between_members_as_percent_of_their_mean_size": 33.6}, "LDA against r²SCAN+rVV10": {"on_each_member's_sign": {"agree": 4, "disagree": 0}, "on_each_pair's_order": {"agree": 6, "disagree": 0}, "mean_difference": 0.188, "mean_absolute_difference_as_percent_of_the_mean_size": 13.5, "mean_absolute_difference_in_changes_between_members_as_percent_of_their_mean_size": 40.2}}}, {"quantity": "the wurtzite phase's d33 with its plane clamped, in pm/V", "methods_and_checks": ["DFT, for one domain at 0 K, from structures that the learned potential PET-MAD proposed. Each functional has its own relaxations. Against measurements, the constants d of stress-free cells in r²SCAN+rVV10 had errors of −22 to +28% (9 values) in AlN and its alloys."], "members": [{"member": "n = 0 (Al48N48)", "r²SCAN+rVV10": 3.93, "r²SCAN": 3.82, "PBEsol": 4.48, "LDA": 4.44}, {"member": "n = 2 (Al46B2N48)", "r²SCAN+rVV10": 3.74, "r²SCAN": 3.63, "PBEsol": 4.3, "LDA": 4.27}, {"member": "n = 4 (Al44B4N48)", "r²SCAN+rVV10": 3.51, "r²SCAN": 3.38, "PBEsol": 4.12, "LDA": 4.11}, {"member": "n = 8 (Al40B8N48)", "r²SCAN+rVV10": 2.93, "r²SCAN": 2.76, "PBEsol": 3.61, "LDA": 3.64}], "agreement": {"margin": 0.05, "all methods": {"on_each_member's_sign": {"agree": 4, "disagree": 0}, "on_each_pair's_order": {"agree": 6, "disagree": 0}}, "r²SCAN against r²SCAN+rVV10": {"on_each_member's_sign": {"agree": 4, "disagree": 0}, "on_each_pair's_order": {"agree": 6, "disagree": 0}, "mean_difference": -0.13, "mean_absolute_difference_as_percent_of_the_mean_size": 3.7, "mean_absolute_difference_in_changes_between_members_as_percent_of_their_mean_size": 6.2}, "PBEsol against r²SCAN+rVV10": {"on_each_member's_sign": {"agree": 4, "disagree": 0}, "on_each_pair's_order": {"agree": 6, "disagree": 0}, "mean_difference": 0.6, "mean_absolute_difference_as_percent_of_the_mean_size": 17.0, "mean_absolute_difference_in_changes_between_members_as_percent_of_their_mean_size": 13.6}, "LDA against r²SCAN+rVV10": {"on_each_member's_sign": {"agree": 4, "disagree": 0}, "on_each_pair's_order": {"agree": 6, "disagree": 0}, "mean_difference": 0.588, "mean_absolute_difference_as_percent_of_the_mean_size": 16.7, "mean_absolute_difference_in_changes_between_members_as_percent_of_their_mean_size": 20.7}}}, {"quantity": "the wurtzite phase's thickness coupling kt², in %", "methods_and_checks": ["DFT, for one domain at 0 K, from structures that the learned potential PET-MAD proposed. Each functional has its own relaxations. Against measurements, the coupling of stress-free cells in r²SCAN+rVV10 had errors of −4 to +94% (7 values) in AlN and its alloys."], "members": [{"member": "n = 0 (Al48N48)", "r²SCAN+rVV10": 6.8, "r²SCAN": 6.5, "PBEsol": 7.6, "LDA": 8.0}, {"member": "n = 2 (Al46B2N48)", "r²SCAN+rVV10": 6.2, "r²SCAN": 5.9, "PBEsol": 7.1, "LDA": 7.5}, {"member": "n = 4 (Al44B4N48)", "r²SCAN+rVV10": 5.4, "r²SCAN": 5.0, "PBEsol": 6.5, "LDA": 6.9}, {"member": "n = 8 (Al40B8N48)", "r²SCAN+rVV10": 3.7, "r²SCAN": 3.3, "PBEsol": 5.1, "LDA": 5.5}], "agreement": {"margin": 0.15, "all methods": {"on_each_member's_sign": {"agree": 4, "disagree": 0}, "on_each_pair's_order": {"agree": 6, "disagree": 0}}, "r²SCAN against r²SCAN+rVV10": {"on_each_member's_sign": {"agree": 4, "disagree": 0}, "on_each_pair's_order": {"agree": 6, "disagree": 0}, "mean_difference": -0.35, "mean_absolute_difference_as_percent_of_the_mean_size": 6.3, "mean_absolute_difference_in_changes_between_members_as_percent_of_their_mean_size": 4.0}, "PBEsol against r²SCAN+rVV10": {"on_each_member's_sign": {"agree": 4, "disagree": 0}, "on_each_pair's_order": {"agree": 6, "disagree": 0}, "mean_difference": 1.05, "mean_absolute_difference_as_percent_of_the_mean_size": 19.0, "mean_absolute_difference_in_changes_between_members_as_percent_of_their_mean_size": 19.8}, "LDA against r²SCAN+rVV10": {"on_each_member's_sign": {"agree": 4, "disagree": 0}, "on_each_pair's_order": {"agree": 6, "disagree": 0}, "mean_difference": 1.45, "mean_absolute_difference_as_percent_of_the_mean_size": 26.2, "mean_absolute_difference_in_changes_between_members_as_percent_of_their_mean_size": 19.8}}}, {"quantity": "the wurtzite phase's C33, in GPa", "methods_and_checks": ["DFT, for one domain at 0 K, from structures that the learned potential PET-MAD proposed. Each functional has its own relaxations. Against measurements, the stiffness of stress-free cells in r²SCAN+rVV10 had errors of −16 to +14% (19 values) in AlN and its alloys."], "members": [{"member": "n = 0 (Al48N48)", "r²SCAN+rVV10": 384.0, "r²SCAN": 384.0, "PBEsol": 354.0, "LDA": 371.0}, {"member": "n = 2 (Al46B2N48)", "r²SCAN+rVV10": 392.0, "r²SCAN": 392.0, "PBEsol": 362.0, "LDA": 379.0}, {"member": "n = 4 (Al44B4N48)", "r²SCAN+rVV10": 396.0, "r²SCAN": 394.0, "PBEsol": 367.0, "LDA": 385.0}, {"member": "n = 8 (Al40B8N48)", "r²SCAN+rVV10": 404.0, "r²SCAN": 401.0, "PBEsol": 380.0, "LDA": 399.0}], "agreement": {"margin": 1.5, "all methods": {"on_each_member's_sign": {"agree": 4, "disagree": 0}, "on_each_pair's_order": {"agree": 6, "disagree": 0}}, "r²SCAN against r²SCAN+rVV10": {"on_each_member's_sign": {"agree": 4, "disagree": 0}, "on_each_pair's_order": {"agree": 6, "disagree": 0}, "mean_difference": -1.25, "mean_absolute_difference_as_percent_of_the_mean_size": 0.3, "mean_absolute_difference_in_changes_between_members_as_percent_of_their_mean_size": 17.2}, "PBEsol against r²SCAN+rVV10": {"on_each_member's_sign": {"agree": 4, "disagree": 0}, "on_each_pair's_order": {"agree": 6, "disagree": 0}, "mean_difference": -28.2, "mean_absolute_difference_as_percent_of_the_mean_size": 7.2, "mean_absolute_difference_in_changes_between_members_as_percent_of_their_mean_size": 29.7}, "LDA against r²SCAN+rVV10": {"on_each_member's_sign": {"agree": 4, "disagree": 0}, "on_each_pair's_order": {"agree": 6, "disagree": 0}, "mean_difference": -10.5, "mean_absolute_difference_as_percent_of_the_mean_size": 2.7, "mean_absolute_difference_in_changes_between_members_as_percent_of_their_mean_size": 40.6}}}]}